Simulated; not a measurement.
{"formula": "NaNiO2", "space_group": "C2/m", "property": "the elastic constants, and the bulk, shear and Young's moduli", "method": {"name": "small strains, starting from the crystal as relaxed in PBE+D3", "program": "our DFT code", "run_in": "PBE+D3", "as_run": ["Our DFT code strained the relaxed crystal, in PBE+D3."], "by_quantity": ["bulk modulus: PBE+D3, Hill's mean"], "in_general": "The cell is strained slightly along each independent direction, its atoms are relaxed, and the elastic constants are read from the stresses, in the ground state's own method and magnetic order. The moduli are Hill's means for a dense polycrystal at 0 K. They say how a perfect crystal gives at first, and nothing of when it yields or breaks. Our DFT code, VASP or ABINIT gives the forces and stresses, and our own scripts fit the constants to them. Outside our DFT code they also relax the atoms, and they correct VASP's stress for its cutoff.", "caveats": ["The ground state's runs didn't search the filling of the open d or f shell, so a state of lower energy, perhaps with a gap, may have been missed."]}, "notes": ["Our DFT code strained the relaxed crystal, in PBE+D3."], "values": {"bulk_modulus_in_GPa": 120, "shear_modulus_in_GPa": 70, "Young's_modulus_in_GPa": 176}, "structure": {"cell": {"a": 5.392, "b": 2.842, "c": 5.535, "beta": 111.02}, "sites": [["Na", "2a", 0, 0, 0], ["Ni", "2d", 0, 0.5, 0.5], ["O", "4i", 0.2131, 0, 0.6968]], "relaxed_in": "PBE+D3", "starting_structure": "a measured one from the Crystallography Open Database"}, "notes_on_the_results": {"notes": ["Elastic constants in GPa (atoms relaxed under strains of about 2%, x along a and y in the plane of a and b): C₁₁ = 179, C₁₂ = 89.6, C₁₃ = 61.6, C₂₂ = 301, C₂₃ = 73.6, C₃₃ = 195, C₄₄ = 67.6, C₅₅ = 66.0, C₆₆ = 79.5, C₁₅ = 7.2, C₂₅ = 16.6, C₃₅ = 10.9, C₄₆ = 22.8.", "A polycrystal, by Hill's mean: bulk modulus 120 GPa, shear modulus 70.1 GPa, Young's modulus 176 GPa, Poisson's ratio 0.26."]}, "run_times": {"this_calculation": ["Our DFT code, PBE+D3 relaxation in a fixed cell for the elastic constants, 9 runs (8 atoms, 4,032 k-points, spin-polarised): from 83 s to 4.9 min (both of those: 5 steps) on 16 vCPUs, summing to 21 min."]}}